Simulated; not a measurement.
{"formula": "Zr2CN", "space_group": "R-3m", "property": "phonon-limited electrical resistivity", "method": {"name": "Harmonic phonons and their coupling to the electrons by linear response in r²SCAN, without spin–orbit coupling, and then the Boltzmann equation, whose result our own script scales to the converged plasma energy", "program": "dft", "known_error": "In our tests it gave 0.35 to 1.6 times the measured resistivities of 37 compounds, and typically 0.85 times."}, "notes": ["The mesh of phonons stands for a supercell 13 Å wide. The electrons' smearing of 0.4 eV, with which the phonons were calculated, can hide a weak charge-density wave. For the sums over the Fermi surface, the phonons and their coupling were interpolated onto a much denser mesh.", "The resistivity that is given without an axis is the inverse of the conductivity's mean over directions, the mean free path is a mean too, and the plasma energy a root mean square.", "The wire is a square one along the best of three directions at right angles, whose walls scatter every electron diffusely. Wires in other directions may differ: in our two tests on cubic metals, they gave up to 7% more in NiAl, and about twice as much in ReO₃.", "In our tests on 20 superconductors, λ in r²SCAN was typically 1.5 times the value inferred from experiment."], "caution": "Some of these results are doubtful; see the notes after them.", "structure": {"cell": {"a": 3.288, "c": 16.118}, "sites": [["Zr", "6c", 0, 0, 0.2509], ["C", "3a", 0, 0, 0], ["N", "3b", 0, 0, 0.5]], "relaxed_in": "r²SCAN", "starting_structure": "a calculated one from the Materials Project"}, "values": {"resistivity_300K_microohm_cm": 13, "resistivity_by_axis_300K_microohm_cm": {"a": 12, "c": 13}, "resistivity_rise_300K_percent_per_K": 0.48, "resistivity_77K_microohm_cm": 0.79, "resistivity_of_8nm_wire_along_best_of_three_axes_300K_microohm_cm": 27, "current_weighted_mean_free_path_300K_nm": 8.8, "drude_lifetime_300K_fs": 9.1, "electronic_thermal_conductivity_by_wiedemann_franz_300K_W_per_m_K": 58, "plasma_energy_eV": 6.5, "plasma_energy_by_axis_eV": {"a": 6.6, "c": 6.4}, "root_mean_square_fermi_speed_1e6_m_per_s": 0.91, "states_of_both_spins_at_fermi_level_per_eV_per_atom": 0.25, "electron_phonon_coupling_lambda": 0.49, "transport_electron_phonon_coupling": 0.59, "phonon_energy_below_which_half_of_the_transport_coupling_lies_meV": 33, "phonon_energy_below_which_half_of_the_resistivity_at_77K_lies_meV": 23}, "ground_state": {"method": "r²SCAN", "program": "dft", "energy_above_hull_meV_per_atom": 8, "magnetic_order": "none"}, "notes_on_the_results": {"notes": ["In μΩ cm, the resistivity is 1207 times the transport coupling, λ_tr, over the square of the plasma energy in eV, times 0.79 for how fully 300 K excites the phonons, and times 0.96 for the rest: the current favours the states that scatter least, and the bands change within kT of the Fermi level. The rise with temperature and the value at 77 K are by Ziman's formula, which at 77 K lay 10 to 80% above the full Boltzmann equation in our tests.", "The mean free path isn't scaled to the converged plasma energy, and its convergence with the mesh for the Fermi surface wasn't checked. With an eighth of the points on the mesh for the Fermi surface, the resistivity comes out 1% lower, and the wire's differs by under 1%. The full mesh's density of states is within 3% of the converged one. The phonons' own mesh wasn't refined.", "The remaining notes are on the crystal's structure and ground state.", "The crystal lies 8 meV per atom above another structure of this formula, one from our own calculations in space group I4_1/amd."]}, "run_times": {"this_property": ["r²SCAN single point (4 atoms, 196 k-points): 3 s on 4 vCPUs (Intel Xeon 6975P-C).", "r²SCAN relaxation, 2 runs (4 atoms, 4 steps): 9 s (864 k-points) and 22 s (4,000 k-points) on 4 vCPUs (Intel Xeon).", "r²SCAN DFPT electron–phonon coupling with its ground state, Boltzmann resistivity and Eliashberg equations (4 atoms, 864 k-points, 32-point q-mesh, 16,384-point fine k- and q-mesh): 9.9 min on 16 vCPUs (Intel Xeon).", "Together these used 2.7 vCPU-hours."]}}